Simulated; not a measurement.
{"formula": "Cs2KRhH6", "space_group": "Fm-3m", "property": "spin–orbit splittings at the band edges", "method": {"name": "r²SCAN with spin–orbit coupling", "program": "dft", "known_error": "In our tests on 11 semiconductors with no atom heavier than tellurium, r²SCAN's split-off energies were typically 5% under the measured ones (in Carrier and Wei, arXiv:cond-mat/0403409), while its gaps are usually too narrow, and its spin splittings have had only one test against measurement (Sakano et al., arXiv:1205.3005)."}, "notes": ["The bands, and so the gap, were made self-consistent with spin–orbit coupling, with no atom moved.", "The crystal has an inversion, which with time reversal keeps every level twofold, so no band's spins are split.", "The remaining notes are on the crystal's structure and ground state.", "The gap in r²SCAN is typically 20 to 30% too narrow, by our tests."], "structure": {"cell": {"a": 8.846}, "sites": [["Cs", "8c", 0.25, 0.25, 0.25], ["K", "4a", 0, 0, 0], ["Rh", "4b", 0.5, 0.5, 0.5], ["H", "24e", 0.3103, 0, 0]], "relaxed_in": "r²SCAN", "starting_structure": "a calculated one from the Alexandria database"}, "values": {"r²SCAN_gap_without_the_coupling_eV": 2.97, "r²SCAN_gap_with_the_coupling_eV": 2.86, "valence_top_at": "Γ", "conduction_bottom_at": "X", "valence_split_off_energy_eV": 0.19, "valence_spin_splitting_meV": 0, "valence_spin_splitting_coefficient_α_eV_Å": 0, "conduction_spin_splitting_meV": 0, "conduction_spin_splitting_coefficient_α_eV_Å": 0}, "ground_state": {"method": "r²SCAN", "program": "dft", "energy_above_hull_meV_per_atom": 6, "magnetic_order": "none"}, "notes_on_the_results": {"notes": ["Without the coupling, the valence edge at Γ is a threefold level. With it, the edge there is twofold, counting spins, and a fourfold level lies 189 meV lower, which is the split-off energy. The coupling has the reverse of its sign in p orbitals, so papers often give this energy a minus sign.", "Without the coupling, the conduction edge isn't a threefold level that lies clear of the other bands, so it gets no split-off energy."]}, "run_times": {"this_property": ["r²SCAN+SOC single point with band energies (10 atoms, 4×4×4 k-mesh, with a search for the band edges over many further k-points): 7 s on 16 vCPUs (AMD EPYC)."]}}